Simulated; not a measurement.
{"formula": "CsGa2H3P2O10", "space_group": "P2_1/c", "property": "relaxed structure and formation energy", "method": {"name": "r²SCAN", "program": "dft", "known_error": "On oxides and halides in our tests, it missed measured formation enthalpies by 0.07 eV per atom and volumes by 1% on average. Its competing phases and elements may have used any of our builds. Put on one zero, their energies agreed within 0.13 meV per atom in nine of ten, but about one magnetic run in fifty ended in another state."}, "notes": ["A learned potential took the relaxation's first steps, and DFT finished it. No distortion of lower symmetry was looked for, except any that an order of spins or orbitals brings, so the crystal may be unstable against one.", "The hull is built from a list of measured and predicted phases of these elements, in the same method. Most of those were relaxed by a learned potential and then loosely by DFT, which in a few left the potential's cell as it was.", "A label such as H1 counts that element's sites, in the structure's order.", "Our list of phases has no other structure of this formula, so none was compared.", "The gap in r²SCAN is typically 20 to 30% too narrow, by our tests."], "structure": {"cell": {"a": 4.519, "b": 5.994, "c": 16.068, "beta": 93.23}, "sites": [["Cs", "2a", 0, 0, 0], ["Ga", "4e", 0.0025, 0.1382, 0.747], ["H", "2d", 0.5, 0, 0.5], ["H", "4e", 0.3857, 0.6116, 0.3184], ["P", "4e", 0.4558, 0.6173, 0.1437], ["O", "4e", 0.1709, 0.6086, 0.3139], ["O", "4e", 0.246, 0.1135, 0.3009], ["O", "4e", 0.2877, 0.6726, 0.6675], ["O", "4e", 0.288, 0.0991, 0.66], ["O", "4e", 0.4698, 0.1403, 0.4477]], "relaxed_in": "r²SCAN", "before_relaxation": {"source": "a calculated one from the Open Quantum Materials Database", "space_group": "P2_1/c", "cell": {"a": 4.486, "b": 5.973, "c": 15.853, "beta": 93.38}, "sites": [["Cs", "2a", 0, 0, 0], ["Ga", "4e", 0.0059, 0.1317, 0.7461], ["H", "2d", 0.5, 0, 0.5], ["H", "4e", 0.3972, 0.6239, 0.3208], ["P", "4e", 0.455, 0.6245, 0.1408], ["O", "4e", 0.1783, 0.6153, 0.3158], ["O", "4e", 0.2456, 0.1196, 0.3014], ["O", "4e", 0.285, 0.6642, 0.6652], ["O", "4e", 0.289, 0.0971, 0.6554], ["O", "4e", 0.4659, 0.1516, 0.4517]]}}, "values": {"formation_energy_eV_per_atom": -2.052, "energy_above_hull_meV_per_atom": 0, "cohesive_energy_eV_per_atom": 4.75, "band_gap_eV": 5.33, "gap_is_direct": true, "least_direct_gap_eV": 5.33, "density_g_per_cm3": 3.8, "volume_Å3_per_atom": 12.07, "magnetic_order": "none", "dimensions_of_bonding": 3, "is_polar": false, "nearest_neighbours_Å": {"H–O": 0.97, "P–O": 1.53, "Ga–O": 1.95, "Cs–O": 3.1}, "neighbours": {"Cs": "10 O (8 at 3.10 to 3.30 and 2 at 3.70 Å) [2 more O at 4.15 Å]", "Ga": "6 O at 1.95 to 2.02 Å [GaO₆ octahedron, angles 80 to 101°]", "H1": "2 O at 1.19 Å (180° apart)", "H2": "1 O at 0.97 Å, facing 1 O at 2.26 Å (O–H···O 130°)", "P": "4 O (3 at 1.53 and 1 at 1.57 Å)", "O1": "1 H at 0.97 Å, 2 Ga at 1.95 and 1.96 Å (Ga–O–Ga 100°) and 1 Cs at 3.20 Å", "O2": "1 P at 1.57 Å and 2 Ga at 2.01 and 2.02 Å", "O3": "1 P at 1.53 Å, 1 Ga at 1.96 Å (P–O–Ga 128°) and 1 Cs at 3.10 Å", "O4": "1 P at 1.53 Å, 1 Ga at 1.97 Å (P–O–Ga 125°) and 1 Cs at 3.70 Å", "O5": "1 H at 1.19 Å, 1 P at 1.53 Å and 2 Cs at 3.17 and 3.30 Å"}, "shortest_distances_of_other_pairs_Å": {"Ga–Ga": 3.0, "Cs–P": 3.78}, "lowest_mixture_of_other_formulas": [{"formula": "CsGaP2O7", "space_group": "P2_1/c", "share_of_atoms": 0.306, "formation_energy_eV_per_atom": -2.4, "structure_is_by_analogy": true}, {"formula": "GaPO4·H2O", "space_group": "C2/c", "share_of_atoms": 0.25, "formation_energy_eV_per_atom": -1.905, "structure_is_by_analogy": true}, {"formula": "GaO(OH)", "space_group": "Pnma", "share_of_atoms": 0.222, "formation_energy_eV_per_atom": -1.723, "structure_is_from": "the Materials Project"}, {"formula": "CsH2PO4", "space_group": "P2_1", "share_of_atoms": 0.222, "formation_energy_eV_per_atom": -1.963, "structure_is_from": "the Materials Project"}], "energy_above_that_mixture_meV_per_atom": -23}, "notes_on_the_results": {"notes": ["Through its 6 O, Ga shares edges with 2 Ga, and corners with 4 P. Through its 4 O, P shares corners with 4 Ga. That count leaves out Cs.", "The formation energy is relative to bcc Cs, α-Ga, H₂ molecules, black P (measured enthalpies usually start from red P or else from white P, which lies higher) and O₂ molecules.", "No moments survive from a start with parallel spins.", "The band gap is direct, at Γ. The valence bands are as high at a point near k = (0, 0.2, 0), to within 0.01 eV. Here k is in the reciprocal axes of the conventional cell."]}, "run_times": {"relaxation_and_ground_state": ["The learned potential PET-MAD, first guess at the structure, which DFT may not use (36 atoms): 26 s on 4 vCPUs (AMD EPYC).", "r²SCAN single point, 2 runs (36 atoms): 18 s (24 k-points, spin-polarised) and 21 s (100 k-points) on 16 vCPUs (Intel Xeon).", "r²SCAN relaxation (36 atoms, 24 k-points, 6 steps): 13 s on 16 vCPUs (Intel Xeon).", "r²SCAN single point with band energies, 2 runs (36 atoms, 24 k-points): 12 s (bands at 14 k-points) and 19 s (bands at 58 k-points) on 16 vCPUs (Intel Xeon).", "Together these used 24 vCPU-minutes."]}}